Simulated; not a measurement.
{"formula": "RbGeIO6", "space_group": "P312", "property": "dielectric response", "method": {"name": "r²SCAN perturbation theory, at 0 K", "program": "our DFT code", "known_error": "In our tests against measurements, in r²SCAN, electronic permittivities of main-group and closed-shell compounds were typically 4% too high (65 crystals), and static ones under 20 were 4% off (85, mostly measured at room temperature)."}, "notes": ["The indices and the reflectance, at normal incidence, hold well below the gap and above the vibrations, and the polarisability is by Clausius and Mossotti's relation. A single permittivity is a mean over directions, and the single index and the reflectance follow from the mean electronic permittivity. The principal indices are listed lowest first, and the birefringence is their spread.", "Tensors have x along a and y in the plane of a and b, and a Born tensor is that of the atom at its site's listed position, with a row for each direction of the field.", "The listed frequencies are harmonic, at Γ and transverse, with each degenerate set given once. Stability away from Γ wasn't calculated.", "The static permittivity is for a cell that keeps its shape, so it leaves out any part from a piezoelectric strain.", "The values leave out spin–orbit coupling.", "The remaining notes are on the crystal's structure and ground state.", "The gap in r²SCAN is typically 20 to 30% too narrow, by our tests."], "structure": {"cell": {"a": 5.035, "c": 6.434}, "sites": [["Rb", "1a", 0, 0, 0], ["Ge", "1d", "1/3", "2/3", 0.5], ["I", "1f", "2/3", "1/3", 0.5], ["O", "6l", 0.3835, 0.002, 0.6663]], "relaxed_in": "r²SCAN", "starting_structure": "a calculated one from the Materials Project"}, "values": {"static_permittivity": 6.87, "electronic_permittivity": 2.87, "ionic_permittivity": 4.01, "refractive_index": 1.69, "principal_refractive_indices": [1.538, 1.765, 1.765], "birefringence": 0.226, "reflectance_below_the_gap": 0.066, "electronic_polarisability_Å3_per_formula_unit": 12.9, "static_permittivity_tensor": [[8.2, 0, 0], [0, 8.2, 0], [0, 0, 4.23]], "electronic_permittivity_tensor": [[3.11, 0, 0], [0, 3.11, 0], [0, 0, 2.37]], "born_charges_e": [{"site": "Rb", "mean": 1.32, "tensor": [[1.09, 0, 0], [0, 1.09, 0], [0, 0, 1.78]]}, {"site": "Ge", "mean": 3.61, "tensor": [[4.57, 0, 0], [0, 4.57, 0], [0, 0, 1.7]]}, {"site": "I", "mean": 4.67, "tensor": [[5.58, 0, 0], [0, 5.58, 0], [0, 0, 2.84]]}, {"site": "O", "mean": -1.6, "tensor": [[-1.29, -0.06, 0.16], [0.01, -2.45, 0.05], [0.21, 0.08, -1.05]]}], "infrared_active_frequencies_cm-1": [71, 115, 175, 225, 275, 324, 363, 457, 535, 589, 620, 698, 714], "permittivity_that_each_adds": [0.87, 0.49, 0.0, 0.01, 0.0, 1.43, 0.0, 0.11, 0.93, 0.03, 0.0, 0.1, 0.04], "other_optical_frequencies_cm-1": [308, 659, 704], "highest_polar_longitudinal_frequency_cm-1": 746}, "ground_state": {"method": "r²SCAN", "program": "our DFT code", "energy_above_hull_meV_per_atom": 19, "magnetic_order": "none"}, "repeats": [{"of": "the dielectric response", "report": ["VASP calculated the response to a field from finite fields, and the vibrations at Γ from displacements in r²SCAN, for the crystal as our DFT code relaxed it.", "Electronic permittivity ε∞, with the ions held: 3.08 in the plane of a and b and 2.36 along c, with a mean of 2.84. Well below the gap and above the vibrations, the mean gives a refractive index of 1.684, and the birefringence is 0.218, with the lower index for a field along c.", "Born charges in e, as means over directions: Rb +1.32 (principal values +1.09, +1.09 and +1.77), Ge +3.60 (principal values +1.73, +4.54 and +4.54), I +4.66 (principal values +2.87, +5.55 and +5.55), O −1.60 (principal values −2.42, −1.40 and −0.96).", "Static permittivity, with the ions free and the cell held: 8.02 in the plane of a and b and 4.20 along c, with a mean of 6.75. Of the 3.91 that the ions add to the mean, 1.36 comes from the vibration at 327 cm⁻¹ (kinetic energy 67% O and 33% Ge), 0.93 from that at 538 cm⁻¹ (87% O and 11% I) and 0.86 from that at 71 cm⁻¹ (77% Rb). The polar vibrations' mean frequency, weighted by what each adds and taken over inverse squares, is 133 cm⁻¹.", "Optical vibrations at Γ, without the longitudinal shift, in cm⁻¹: 71* (×2), 115*, 178*, 228* (×2), 277*, 311, 327* (×2), 367* (×2), 464* (×2), 538* (×2), 598*, 616* (×2), 662, 695*, 702, 711* (×2). Those marked * are infrared-active. The lowest one's kinetic energy is 77% Rb, and the highest one's 96% O. With the field that a long polar wave brings, the highest frequency in any direction is 745 cm⁻¹, and that vibration's kinetic energy is 73% O and 19% I.", "VASP's response to a field is on a fixed k-mesh, and unlike our DFT code's has no test of its own error. We set its finite fields up to 2.5 times as strong as those from which VASP warns of tunnelling."]}], "notes_on_the_results": {"notes": ["Of the 4.01 that the ions add to the mean permittivity, 1.43 comes from the vibration at 324 cm⁻¹ (kinetic energy 68% O and 32% Ge), 0.93 from that at 535 cm⁻¹ (87% O and 11% I) and 0.87 from that at 71 cm⁻¹ (77% Rb). The polar vibrations' mean frequency, weighted by what each adds and taken over inverse squares, is 133 cm⁻¹.", "The lowest optical vibration's kinetic energy is 77% Rb, and the highest one's 95% O."]}, "run_times": {"this_property": ["Our DFT code, r²SCAN DFPT Γ-point phonons, permittivity and Born charges with their ground state (9 atoms, 81 k-points, further k-points of its own for the field's response): 42 s on 4 vCPUs (Intel Xeon 6975P-C)."]}}